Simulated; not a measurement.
{"formula": "Cu2RuO5", "space_group": "C2/m", "property": "band gap", "method": {"name": "HSE06, without phonons or spin–orbit coupling", "program": "dft", "known_error": "In our tests on 44 magnetic insulators of 3d metals, HSE06 missed the measured gap, mostly an edge of absorption, by 0.7 eV on average, and was usually too wide."}, "notes": ["Whether the gap is direct is judged in the zone of the magnetic cell, which is twice as large as the crystal's primitive cell and folds its bands.", "An atomic sphere holds only a third to three quarters of a 4d or 5d ion's spin.", "The remaining notes are on the crystal's structure and ground state.", "r²SCAN binds monovalent Cu in oxides too weakly against divalent Cu and the metal, by about 0.1 eV for each Cu atom in our test against measurement. So it makes Cu₂O unstable against CuO and Cu, though the real one is stable.", "r²SCAN can choose the wrong magnetic order, or give one to a crystal that really has none."], "caution": "Some of these results are doubtful; see the notes after them.", "values": {"band_gap_eV": 1.78, "gap_type": "indirect", "least_direct_gap_eV": 1.82, "sizes_of_the_largest_moments_within_atomic_spheres_μB": {"Ru": 0.77, "Cu": 0.72, "O": 0.22}}, "structure": {"cell": {"a": 9.551, "b": 6.343, "c": 8.154, "beta": 121.36}, "sites": [["Cu", "4e", 0.25, 0.25, 0], ["Cu", "4i", 0.0502, 0, 0.1997], ["Ru", "4i", 0.391, 0, 0.6848], ["O", "4i", 0.156, 0, 0.0367], ["O", "4i", 0.2547, 0, 0.4352], ["O", "4i", 0.3033, 0, 0.8266], ["O", "8j", 0.0302, 0.2792, 0.7615]], "relaxed_in": "r²SCAN", "starting_structure": "a calculated one from the Open Quantum Materials Database"}, "ground_state": {"method": "r²SCAN", "program": "dft", "energy_above_hull_meV_per_atom": 110, "band_gap_eV": 0.06, "magnetic_order": "antiferromagnetic"}, "notes_on_the_results": {"notes": ["HSE06 can hold up moments and open a false gap in a compound of a 4d or 5d metal that is really a metal, as many ruthenates and molybdates are.", "The remaining notes are on the crystal's structure and ground state.", "Against the structure on which the magnetic orders were first compared, the lowest one's relaxation shifts atoms by up to 0.15 Å.", "The ground state leaves out spin–orbit coupling, which is strong on Ru, and can change or remove the moments, and with them the order and any gap."]}, "run_times": {"this_property": ["HSE06 single point with band energies, 3 runs (32 atoms, 30 k-points, spin-polarised): from 78 s (bands at 5 k-points) to 1.9 min (bands at 11 k-points) on 32 vCPUs (AMD EPYC), summing to 4.7 min."]}}